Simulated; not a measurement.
{"material": "amorphous SiO₂/largely crystalline HfO₂ with an oxide layer of Y", "family": "dipole layers between amorphous silica and largely crystalline hafnia", "design": {"dopant": "Y", "codopant": null, "share": 50}, "added_cations_1e14_per_cm2": {"Y": 7.26}, "method": "Learned potentials made this structure. NEP89 quenched the two films, and PET-MAD relaxed them, and then, with every mass set to 25 u, melted the middle of the stack at 5000 K, held it at 3200 K for 4.5 ps, cooled it to 1400 K in 9 ps and then to 100 K, and relaxed it. r²SCAN at 500 eV (PAW, Γ point, dipole correction) then relaxed it for up to 12 steps, towards 0.12 eV/Å. Atoms tagged 0 stayed where the potentials put them, and those tagged 2 moved as one body. The undoped stacks' and crystalline oxides' values were calculated beforehand in the DFT code, with the same PAW files. A threshold shift is the vacuum step of a blank, which is the same stack with a layer of HfO₂, less this stack's.", "check_against_measurements": "This method missed its check: for six elements, differences between mean shifts were 0.32 V off, where 0.25 was allowed and predicting no change gives 0.44. That supports a large change's direction, and not its size. The other quantities are unchecked. Measured with Y alone, in other stacks: −0.14 V for 0.1 nm of its oxide, and −0.22 V for 0.7 nm (Zheng et al., IEEE Transactions on Electron Devices, 2022).", "limits": "There is no silicon channel, gate metal or fixed charge, and the layer was put at the interface by hand. The potentials have no explicit long-range electrostatics. PET-MAD's energies favour large dipoles more than r²SCAN's do, so it probably exaggerates differences between layers. The slab's free faces can set its gap. The melt's height is fixed by an assumed volume for each oxide, which the added thickness mostly repeats.", "note": "This is one small glass. Its step scatters from glass to glass by 0.6 to 1.2 V, depending on the layer, so only the mean of many is a prediction. A state's shares are as the DFT code divides it among the atoms, and another division would give other shares.", "zero_of_the_shifts": "The blank only adds HfO₂ to HfO₂, which should shift nothing, yet its vacuum step lies 0.26 ± 0.05 V from that of the stack with no layer, for an unknown cause. So the zero of these shifts is unsure by about that much, and those from the blank were mostly more negative than the measured ones.", "threshold_shift_of_all_cells_V": {"mean": -0.468, "standard_error": 0.07, "cells": 128, "mean_from_the_stack_with_no_layer": -0.203}, "r2SCAN": {"vacuum_step_hafnia_less_silica_eV": -0.653, "slab_gap_eV": 4.403, "highest_filled_state_shares": {"Si": 0.0, "O": 0.96, "Hf": 0.03, "Y": 0.01}, "lowest_empty_state_shares": {"Si": 0.0, "O": 0.42, "Hf": 0.57, "Y": 0.01}, "threshold_shift_V": -0.588, "largest_force_left_eV_per_angstrom": 0.075, "dopants": {"Y": {"effective_coordination_number": 5.55, "oxygen_bond_angstrom": 2.279, "share_of_its_oxygens_on_Si": 0.48, "share_of_its_oxygens_on_Hf": 0.61}}, "Si_O_Si_bridges": 38, "oxygens_on_one_Si": 20, "O_O_bonds": 0}, "structure_from_the_learned_potentials": {"cell_angstrom": [10.5, 10.5, 29.0], "elements": "Si Si O O O O Si Si O Si Si Si O O Si O O O O O Si Si Si O Si Si O O Si Si O Si O O O O O Si Si O O O O O O O O O O O Si O Si O O O Si O O O Si O O O O O O O O Si Si O O O O O Hf Hf Hf O O O Hf O O O O O Hf O Hf O Hf O O O O Hf O O Hf O Hf Hf Hf O O Hf Hf O Hf O O O O O Hf O O O O O Hf Hf Hf O Hf O Hf O O O O O O Hf O O O O O Hf O Hf Y O O O O Y Y O O O Y O O Y O O Y O Y Y", "tags": "11101110100010000010101010011111000100001110011001001010010111100110010111211111121212222121212112221222111211222212111221212112221111222222112111111111111111111111", "positions_angstrom": [[0.427, 3.358, 11.485], [8.13, 1.084, 9.191], [1.98, 5.739, 9.559], [2.651, 1.291, 7.194], [0.336, 4.172, 12.85], [5.438, 0.47, 15.237], [2.532, 7.448, 17.41], [8.625, 1.405, 6.084], [8.274, 7.493, 12.535], [2.862, 2.906, 7.124], [1.826, 6.92, 8.477], [10.411, 3.842, 6.034], [5.252, 8.202, 15.445], [6.499, 3.457, 7.358], [7.624, 4.631, 7.402], [4.256, 3.054, 6.203], [7.015, 5.874, 6.578], [8.949, 10.359, 5.662], [2.086, 3.975, 17.466], [7.37, 8.236, 5.536], [0.088, 0.312, 11.019], [3.783, 0.12, 7.231], [2.865, 4.449, 9.96], [3.461, 9.398, 6.2], [7.378, 6.831, 11.408], [7.291, 8.768, 8.742], [8.755, 1.414, 7.727], [4.646, 0.648, 12.781], [5.967, 0.838, 13.743], [8.177, 4.052, 10.25], [0.323, 1.762, 11.783], [4.604, 5.745, 12.31], [2.096, 7.242, 5.331], [6.136, 8.044, 7.852], [7.091, 1.838, 5.598], [3.498, 6.76, 12.954], [9.135, 4.276, 6.947], [0.604, 6.722, 5.818], [6.324, 7.329, 6.388], [3.176, 3.6, 8.583], [5.247, 4.814, 13.448], [0.045, 9.781, 12.225], [7.654, 2.475, 9.975], [7.843, 4.937, 8.965], [9.776, 2.42, 5.452], [7.455, 7.818, 10.069], [1.676, 8.324, 9.282], [1.421, 3.504, 6.617], [3.222, 7.095, 7.654], [7.621, 5.174, 11.318], [3.409, 7.758, 6.176], [8.639, 8.682, 7.783], [6.568, 7.527, 16.149], [4.869, 7.239, 5.667], [2.366, 6.351, 16.206], [10.0, 7.893, 5.553], [8.78, 8.806, 6.134], [1.93, 3.485, 10.883], [7.026, 10.352, 8.99], [6.874, 10.056, 13.26], [9.997, 4.534, 14.2], [5.75, 6.905, 11.853], [9.776, 3.844, 10.472], [5.224, 0.85, 7.007], [3.758, 9.966, 8.692], [0.126, 5.948, 14.7], [4.086, 4.941, 10.94], [0.204, 5.249, 5.198], [0.657, 6.54, 7.436], [2.668, 9.501, 9.84], [5.748, 2.313, 6.486], [1.565, 0.202, 10.249], [9.061, 9.124, 19.257], [6.442, 1.824, 20.049], [7.829, 2.33, 23.797], [9.139, 1.59, 19.642], [7.508, 5.959, 18.474], [6.198, 2.714, 17.773], [5.075, 7.85, 19.556], [5.812, 0.67, 17.957], [8.414, 4.55, 14.017], [2.579, 5.834, 23.791], [10.321, 7.367, 19.671], [10.271, 2.332, 23.74], [4.453, 2.876, 18.756], [7.831, 5.828, 23.792], [2.572, 9.333, 23.794], [10.224, 7.585, 21.783], [8.975, 7.581, 23.37], [7.677, 2.854, 16.233], [6.388, 9.329, 22.269], [7.436, 3.98, 18.726], [8.976, 0.578, 23.372], [6.801, 5.903, 16.26], [7.502, 4.076, 21.98], [1.115, 5.789, 20.12], [0.51, 0.467, 17.512], [3.723, 0.581, 23.37], [4.975, 0.58, 21.785], [7.504, 0.577, 21.984], [4.553, 0.861, 19.654], [4.975, 7.579, 21.783], [3.723, 7.582, 23.367], [3.725, 4.082, 23.371], [0.703, 0.642, 19.518], [6.201, 6.213, 19.986], [2.628, 1.303, 19.507], [1.139, 5.834, 22.264], [9.439, 1.976, 16.561], [8.282, 0.438, 17.402], [6.389, 5.828, 22.268], [7.503, 7.581, 21.982], [4.975, 4.08, 21.787], [10.226, 0.581, 21.784], [5.194, 3.467, 16.162], [10.272, 5.833, 23.737], [1.488, 10.478, 15.57], [0.793, 2.674, 20.188], [2.025, 1.594, 14.44], [2.253, 7.585, 21.975], [2.254, 0.584, 21.978], [3.145, 0.813, 16.642], [6.388, 2.327, 22.27], [6.641, 3.995, 14.717], [1.136, 9.334, 22.264], [6.298, 9.427, 20.188], [4.585, 9.944, 16.703], [10.267, 9.334, 23.739], [1.14, 2.333, 22.266], [2.578, 2.333, 23.795], [9.216, 6.823, 17.749], [4.14, 9.539, 18.796], [3.6, 6.94, 18.517], [1.016, 7.568, 17.997], [5.014, 9.329, 23.737], [8.976, 4.078, 23.367], [5.02, 2.329, 23.743], [5.021, 5.833, 23.743], [7.824, 9.33, 23.802], [2.254, 4.083, 21.98], [9.964, 3.592, 17.975], [9.38, 3.648, 19.833], [10.226, 4.079, 21.781], [7.722, 0.212, 19.303], [2.608, 3.833, 19.495], [0.312, 8.752, 15.201], [7.877, 8.34, 15.609], [1.026, 9.272, 20.183], [8.94, 5.734, 19.938], [0.41, 5.313, 16.897], [8.892, 9.196, 13.691], [10.415, 3.534, 15.429], [2.687, 9.466, 13.99], [9.323, 0.4, 10.055], [1.829, 7.362, 14.371], [9.949, 0.63, 15.176], [6.373, 7.842, 17.819], [2.527, 0.627, 12.57], [3.421, 9.258, 11.232], [6.586, 2.304, 13.678], [3.12, 2.859, 15.993], [2.783, 8.83, 16.573], [4.756, 8.788, 13.019], [9.45, 9.015, 17.009]]}, "structure_after_r2SCAN": {"cell_angstrom": [10.5, 10.5, 29.0], "elements": "Si Si O O O O Si Si O Si Si Si O O Si O O O O O Si Si Si O Si Si O O Si Si O Si O O O O O Si Si O O O O O O O O O O O Si O Si O O O Si O O O Si O O O O O O O O Si Si O O O O O Hf Hf Hf O O O Hf O O O O O Hf O Hf O Hf O O O O Hf O O Hf O Hf Hf Hf O O Hf Hf O Hf O O O O O Hf O O O O O Hf Hf Hf O Hf O Hf O O O O O O Hf O O O O O Hf O Hf Y O O O O Y Y O O O Y O O Y O O Y O Y Y", "tags": "11101110100010000010101010011111000100001110011001001010010111100110010111211111121212222121212112221222111211222212111221212112221111222222112111111111111111111111", "positions_angstrom": [[0.432, 3.31, 11.418], [8.129, 1.073, 9.187], [1.991, 5.75, 9.566], [2.651, 1.291, 7.194], [0.342, 4.14, 12.768], [5.371, 0.225, 15.083], [2.485, 7.032, 17.259], [8.625, 1.405, 6.084], [8.364, 7.378, 12.447], [2.862, 2.906, 7.124], [1.826, 6.92, 8.477], [10.411, 3.842, 6.034], [5.271, 7.895, 15.237], [6.499, 3.457, 7.358], [7.624, 4.631, 7.402], [4.256, 3.054, 6.203], [7.015, 5.874, 6.578], [8.949, 10.359, 5.662], [1.977, 3.581, 17.41], [7.37, 8.236, 5.536], [0.099, 0.283, 10.97], [3.783, 0.12, 7.231], [2.864, 4.441, 9.943], [3.461, 9.398, 6.2], [7.401, 6.763, 11.361], [7.291, 8.768, 8.742], [8.755, 1.414, 7.727], [4.642, 0.494, 12.645], [5.955, 0.646, 13.615], [8.185, 4.013, 10.224], [0.324, 1.724, 11.74], [4.64, 5.638, 12.239], [2.096, 7.242, 5.331], [6.136, 8.044, 7.852], [7.091, 1.838, 5.598], [3.508, 6.614, 12.88], [9.135, 4.276, 6.947], [0.604, 6.722, 5.818], [6.324, 7.329, 6.388], [3.176, 3.6, 8.583], [5.276, 4.657, 13.323], [0.068, 9.719, 12.14], [7.636, 2.454, 9.954], [7.843, 4.937, 8.965], [9.776, 2.42, 5.452], [7.451, 7.793, 10.046], [1.628, 8.341, 9.217], [1.421, 3.504, 6.617], [3.222, 7.095, 7.654], [7.619, 5.106, 11.294], [3.409, 7.758, 6.176], [8.639, 8.682, 7.783], [6.567, 7.212, 15.97], [4.869, 7.239, 5.667], [2.339, 5.901, 16.089], [10.0, 7.893, 5.553], [8.78, 8.806, 6.134], [1.932, 3.464, 10.838], [7.026, 10.352, 8.99], [6.868, 9.869, 13.144], [9.945, 4.385, 14.105], [5.778, 6.819, 11.816], [9.789, 3.785, 10.388], [5.224, 0.85, 7.007], [3.758, 9.966, 8.692], [0.048, 5.767, 14.695], [4.136, 4.874, 10.858], [0.204, 5.249, 5.198], [0.657, 6.54, 7.436], [2.646, 9.477, 9.8], [5.748, 2.313, 6.486], [1.577, 0.199, 10.199], [8.949, 8.754, 19.086], [6.29, 1.447, 19.834], [7.677, 1.918, 23.599], [9.004, 1.226, 19.491], [7.418, 5.571, 18.295], [6.186, 2.279, 17.552], [4.99, 7.445, 19.378], [5.798, 0.209, 17.76], [8.376, 4.363, 13.856], [2.427, 5.423, 23.592], [10.228, 6.97, 19.484], [10.119, 1.921, 23.542], [4.315, 2.37, 18.356], [7.679, 5.417, 23.594], [2.42, 8.922, 23.596], [10.072, 7.174, 21.585], [8.824, 7.17, 23.172], [7.636, 2.51, 16.042], [6.237, 8.918, 22.071], [7.333, 3.593, 18.528], [8.824, 0.167, 23.174], [6.796, 5.588, 16.042], [7.35, 3.665, 21.782], [0.973, 5.373, 19.914], [0.455, 0.121, 17.347], [3.571, 0.169, 23.172], [4.823, 0.168, 21.587], [7.352, 0.166, 21.786], [4.47, 0.416, 19.43], [4.823, 7.167, 21.585], [3.571, 7.171, 23.169], [3.573, 3.67, 23.173], [0.606, 0.26, 19.348], [6.092, 5.8, 19.788], [2.546, 0.899, 19.382], [0.987, 5.423, 22.066], [9.4, 1.682, 16.365], [8.271, 0.112, 17.224], [6.237, 5.417, 22.07], [7.351, 7.169, 21.784], [4.823, 3.668, 21.589], [10.074, 0.169, 21.586], [5.211, 3.219, 16.024], [10.12, 5.422, 23.539], [1.458, 10.226, 15.424], [0.686, 2.275, 19.997], [2.044, 1.404, 14.416], [2.101, 7.173, 21.777], [2.102, 0.172, 21.78], [3.099, 0.382, 16.55], [6.236, 1.915, 22.072], [6.623, 3.795, 14.585], [0.984, 8.923, 22.066], [6.161, 9.053, 19.994], [4.548, 9.55, 16.497], [10.115, 8.923, 23.541], [0.988, 1.921, 22.068], [2.426, 1.922, 23.597], [9.148, 6.464, 17.62], [4.051, 9.118, 18.563], [3.506, 6.521, 18.4], [0.958, 7.212, 17.811], [4.862, 8.918, 23.539], [8.824, 3.666, 23.169], [4.868, 1.918, 23.545], [4.87, 5.422, 23.545], [7.672, 8.918, 23.604], [2.102, 3.671, 21.782], [9.865, 3.215, 17.802], [9.268, 3.264, 19.652], [10.074, 3.667, 21.583], [7.631, -0.18, 19.103], [2.567, 3.366, 19.38], [0.289, 8.518, 15.054], [7.869, 8.055, 15.48], [0.905, 8.873, 19.983], [8.805, 5.344, 19.77], [0.365, 4.95, 16.803], [8.926, 9.088, 13.595], [10.315, 3.298, 15.27], [2.679, 9.286, 13.904], [9.331, 0.38, 10.015], [1.837, 7.105, 14.332], [9.949, 0.403, 14.95], [6.3, 7.451, 17.637], [2.531, 0.508, 12.523], [3.371, 9.145, 11.175], [6.581, 2.103, 13.536], [3.182, 2.502, 16.07], [2.781, 8.35, 16.338], [4.722, 8.648, 12.935], [9.443, 8.646, 16.867]]}, "run_times": ["melt and quench of 2 cells with the learned potential PET-MAD, 64 runs (164 atoms): 2,638 to 8,267 s each on 4 vCPUs (AMD EPYC, Intel Xeon).", "r²SCAN relaxation, 128 runs (164 atoms): 107 to 719 s each on 16 vCPUs (AMD EPYC, Intel Xeon).", "HSE06 single point, 4 runs (164 atoms): 399 to 619 s each on 16 vCPUs (AMD EPYC, Intel Xeon)."]}